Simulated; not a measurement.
{"formula": "Ba2SrIr3O12", "space_group": "Cm", "property": "orbital make-up of the electronic states", "method": {"name": "r²SCAN, with Löwdin's projections of the states", "program": "our DFT code", "known_error": "In our tests on 61 crystals, our DFT code and VASP agreed within 0.05 eV on a centre and 1 point on a share nine times in ten, but another choice of orbitals often changes a share by 10 to 60% of itself, and typically moves a centre by 0.1 eV, or by 0.3 for an early metal's d and 0.7 for a metal's p."}, "notes": ["Our DFT code projects the states on free atoms' orbitals, made orthogonal by Löwdin's method, and our own script averages over energy, so counts and shares are approximate.", "A shell's centre is the mean energy of the middle 80% of its filled states, over all its element's atoms, and its marks are the means around their 10% and 90% points. Its count includes its share of the bonds, so a formally empty shell has one too.", "What a shell has below the lowest energy that is counted, as in the 2s bands of N, O and F, is left out, so its count can be short.", "Energies are from the Fermi level, and states are counted down to −12 eV, or −17 for Ba 5p. A shell may have gaps between its marks, so its centre is a mean and needn't be a level. Weight in a distant band can pull a mark far out, and the centre too.", "Densities of states are of both spins, and are converged to about 5%, except beside narrow peaks and in dips. Those at the Fermi level are averaged over about 0.1 eV, so beside a steep edge they take in its tail.", "The rest of the states lies in shells that aren't named, such as most elements' outer s, or in no orbital, as between the atoms. Most metals' empty p shells aren't projected on, so their neighbours' counts and shares take in part of that weight.", "The empty d shells of Ba and Sr are projected on for the shares, and not for the counts.", "The d shells of Ba and Sr are wide enough to take in part of the neighbours' states, so their weight at the Fermi level can be too high.", "These states are calculated without spin–orbit coupling, which would split Ba 5p and Ir 5d.", "The remaining notes are on the crystal's structure and ground state.", "The crystal's structure is within 0.1 Å of space group C2/m.", "Without a U, r²SCAN can turn an insulating oxide or halide with moments into a metal.", "The magnetic orders were compared without spin–orbit coupling, which is strong on Ir, and can change which is lowest.", "r²SCAN can give a metal moments that are too large, or that the real one lacks, and can choose the wrong order."], "caution": "The crystal's structure or ground state is in some doubt; see the notes after the results.", "structure": {"cell": {"a": 12.23, "b": 7.218, "c": 6.731, "beta": 123.08}, "sites": [["Ba", "2a", 0, 0, 0], ["Ba", "2a", 0.2471, 0, 0.8291], ["Sr", "2a", 0.6228, 0, 0.4138], ["Ir", "2a", 0.6236, 0, 0.9153], ["Ir", "4b", 0.3735, 0.25, 0.4165], ["O", "2a", 0.2987, 0, 0.3315], ["O", "2a", 0.4797, 0, 0.9218], ["O", "2a", 0.7677, 0, 0.9101], ["O", "2a", 0.9485, 0, 0.5018], ["O", "4b", 0.0567, 0.3044, 0.6739], ["O", "4b", 0.1892, 0.305, 0.1595], ["O", "4b", 0.3195, 0.2752, 0.6261], ["O", "4b", 0.425, 0.2269, 0.2033]], "relaxed_in": "r²SCAN", "starting_structure": "a calculated one from the Alexandria database"}, "values": {"filled_shells": {"Ba 5p": {"electrons_per_atom": 5.9, "centre_eV": -11.64, "lower_mark_eV": -11.9, "upper_mark_eV": -10.7}, "Ir 5d": {"electrons_per_atom": 6.1, "centre_eV": -4.92, "lower_mark_eV": -7.5, "upper_mark_eV": -0.5}, "O 2p": {"electrons_per_atom": 4.9, "centre_eV": -3.5, "lower_mark_eV": -6.8, "upper_mark_eV": -1.2}}, "states_at_the_fermi_level_per_eV_per_atom": 0.35, "mean_states_per_eV_per_atom_in_ranges_from_the_fermi_level": {"−1.5 to 0 eV": 0.4, "−0.3 to 0 eV": 0.54, "0 to 0.3 eV": 0.46, "0 to 1.5 eV": 0.33}, "shares_at_the_fermi_level_percent": {"O 2p": 51, "Ir 5d": 43, "Ba 5d": 2, "Sr 4d": 1, "the rest": 3}, "states_at_the_fermi_level_per_eV_per_atom_of_its_element": {"Ba 5d": 0.062, "Sr 4d": 0.04, "Ir 5d": 0.9, "O 2p": 0.27}}, "ground_state": {"method": "r²SCAN", "program": "our DFT code", "energy_above_hull_meV_per_atom": 34, "magnetic_order": "antiferromagnetic", "kind_of_order_is_decided_in_this_method": false}, "notes_on_the_results": {"notes": ["Within 1.5 eV of the Fermi level the density of states, per eV and atom and averaged over about 0.1 eV, is highest (0.61) at −0.30 eV. It stays above half of that from −0.58 to +0.47 eV. Within 1.5 eV of the Fermi level it is lowest (0.000) at the upper end of that range.", "The remaining notes are on the crystal's structure and ground state.", "The crystal's relaxation began in space group R-3m with 18 atoms in the primitive cell, and didn't keep that symmetry.", "The magnetic order is undecided, since a start with parallel spins from this structure ends lower.", "Against the structure on which the magnetic orders were first compared, the lowest one's relaxation strains the crystal by up to 4.3% and shifts atoms by up to 0.68 Å.", "Relaxed from the crystal's structure, a start with parallel spins ends as low or lower, so the magnetic order is in doubt."]}, "run_times": {"this_property": ["Our DFT code, r²SCAN single point with density of states, 2 runs (36 atoms, 6×6×6 k-mesh, 11×11×11 k-mesh for the density of states, spin-polarised): 9.9 to 19 min each on 16 vCPUs.", "Of these, the runs added for the analysis of the shells (methods run: r²SCAN) used 5.0 vCPU-hours.", "Of these, the runs added for the analysis of the Fermi level (methods run: r²SCAN) used 2.6 vCPU-hours.", "A calculation may also rest on runs that weren't added for it."]}}